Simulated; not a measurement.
{"formula": "PuRe2SiC", "space_group": "Cmcm", "property": "electric field gradients and quadrupole couplings", "method": {"name": "r²SCAN", "program": "dft", "known_error": "In our tests on 74 crystals, none a known magnet or with a U, 83 quadrupole couplings lay typically 10% from the measured ones, but small ones can be far off, and in four salts with nearly degenerate d orbitals Fe's Mössbauer splittings were mostly 1.6 to 3 times too large."}, "notes": ["The gradients are for atoms at rest. Vzz is the tensor's principal value of largest size. A coupling is the size of eQVzz/h, for the isotope's tabulated quadrupole moment Q (Stone, IAEA, INDC(NDS)-0833, 2021). The gradients are calculated with harder PAW data than usual, which can change the gradients at elements other than Re by about a tenth.", "Spin–orbit coupling is left out, which can move the gradients at and beside Pu and Re. In our tests it moved some heavy elements' by next to nothing, and Bi's in Bi₂Se₃ by over half.", "The gradients are those of the magnetic state, whose order, uneven filling of the orbitals or slight distortion can give a site a gradient or an asymmetry that the structure's symmetry forbids. Where it makes a site's atoms differ, the largest is given. An NQR line leaves out the hyperfine field of that order, which would split it.", "The remaining notes are on the crystal's structure and ground state.", "A partly filled 5f shell has several states in r²SCAN, and a calculation can end in one that is up to 0.1 eV per atom above the lowest, with another gap and another ranking of the magnetic orders. In our tests, r²SCAN's volumes for metals with moments on plutonium ran from 6% too small to 10% too large.", "The ground state's moments on plutonium are the spins alone, without the orbital moments that spin–orbit coupling brings. The real moments on plutonium, and their order, may be quite different, and in many such metals they vanish.", "DFT can miss strong correlation in the 5f bands of plutonium, so the real states at the Fermi level may be quite different.", "r²SCAN can give a metal moments that are too large, or that the real one lacks, and can choose the wrong order."], "caution": "Some of these results are doubtful; see the notes after them.", "structure": {"cell": {"a": 3.939, "b": 10.873, "c": 7.335}, "sites": [["Pu", "4c", 0, 0.459, 0.25], ["Re", "8f", 0, 0.175, 0.0595], ["Si", "4c", 0, 0.7344, 0.25], ["C", "4a", 0, 0, 0]], "relaxed_in": "r²SCAN", "starting_structure": "a calculated one from the Alexandria database"}, "values": {"sites": {"Pu": {"Vzz_1e21_V_per_m2": null}, "Re": {"Vzz_1e21_V_per_m2": 14.4, "asymmetry": 0.82, "Vzz_axis": "along a", "isotope": "187Re", "quadrupole_coupling_size_MHz": 674, "highest_NQR_line_MHz": 183}, "Si": {"Vzz_1e21_V_per_m2": 1.45, "asymmetry": 0.53}, "C": {"Vzz_1e21_V_per_m2": -3.42, "asymmetry": 0.39}}}, "ground_state": {"method": "r²SCAN", "program": "dft", "energy_above_hull_meV_per_atom": 0, "magnetic_order": "antiferromagnetic"}, "notes_on_the_results": {"notes": ["In 10²¹ V/m², Vzz comes out as −16.8 (asymmetry 0.82) at Pu. That isn't given as a value, since the f shell may be partly filled, and this calculation can't be relied on for which of its orbitals are filled.", "By Löwdin's projections, Re's d orbitals hold 5.92 electrons, and dxy + dx²−y² − (dxz + dyz)/2 − dz² is −0.10, with z along the axis of Vzz. These counts move charge from anions to cations, so they compare only between sites with like neighbours, and to about 0.03 electron. A positive imbalance makes Vzz more positive, but uneven p orbitals, which aren't counted, often outweigh it.", "At Si and C, a coarser mesh of k-points may change the gradient by up to a quarter, or by 0.04 × 10²¹ V/m² where it is small.", "Where the asymmetry is near 1, Vzz's sign and axis say little."]}, "run_times": {"this_property": ["r²SCAN single point with electric field gradients, 2 runs (10 atoms, spin-polarised, 800 eV cutoff): 5.5 min (2,700 k-points) and 11 min (1,344 k-points) on 16 vCPUs.", "r²SCAN single point (10 atoms, 540 k-points, spin-polarised): 73 s on 16 vCPUs (AMD EPYC).", "Together these used 4.6 vCPU-hours."]}}